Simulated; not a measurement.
{"subject": "Diffusion of one F adatom on monolayer MoS₂", "series": ["Adatoms on monolayer MoS₂, in which the adatom changes", "F adatoms on free-standing monolayers, in which the monolayer changes"], "substrate": "The cell has Mo₁₆S₃₂ and one adatom, in 12.69 × 12.69 Å at 60°, and is 18.6 Å high. The sheet is free-standing, with no atom held, and its unstrained r²SCAN+rVV10 lattice constant is 3.172 Å. The clean slab was relaxed in each semilocal method, also from one random shake, which found nothing lower by over 0.02 eV.", "method": {"r²SCAN+rVV10": "Plane-wave PAW in the DFT code, with a cutoff of 570 eV (the middle of a smooth one), 2 × 2 k-points centred on Γ, Gaussian smearing of 0.01 eV extrapolated to zero, and a dipole correction. Spin is collinear, with a free moment. Each site and saddle is converged to 0.03 eV/Å on DFT's own forces, and each saddle's DFT curvature along its path is negative or nearly zero, unless a doubt says otherwise. Forces had an SCF tolerance of 1e-6 eV an atom, which is looser than the default. Each energy had the default, and the program's search for lower electronic states.", "rev-vdW-DF2": "Converged in the same way at its own lattice constant (-0.1%), with a cutoff of 510 eV. r²SCAN+rVV10's points didn't give its barriers, so it had a search of its own, from those paths.", "PBEsol": "Converged in the same way at its own lattice constant (-1.0%), with a cutoff of 510 eV. r²SCAN+rVV10's points didn't give its barriers, so it had a search of its own, from those paths.", "HSE06+D3(BJ)": "Single points on r²SCAN+rVV10's structures, at 510 eV, with the search for lower electronic states. D3 has its published weights, under which its coefficients can jump along a path, so the barriers are HSE06's without it. Only each route's highest saddle was repeated.", "search": "The learned potential PET-MAD-S v1.6.0, corrected to this case's 39 r²SCAN+rVV10 points, proposed the structures. From 6 unlike places it found 1 site and traced 2 paths between sites. Exchange with the surface's atoms isn't covered. Every energy here is DFT's, but which sites a saddle joins, and the stability of each point in other directions, rest on that corrected potential.", "left_out": "The energies have no zero-point or thermal part, and no spin–orbit coupling. The cell is neutral, and the surface has no defects but those named."}, "known_errors": ["Against 87 measured barriers on flat faces, mostly of metals, r²SCAN+rVV10's median error is 26% (0.08 eV), more often too high than too low, which misses our mark of 20%. Between cases that share an adatom or a substrate and differ by over 0.1 eV, it has the right order in 169 of 186 pairs, with a mean error of 47% of the mean difference. The measurements have errors too, and those of different laboratories sometimes differ severalfold. Only 9 of them aren't on metals (Ge(001), Si(001), TiO2(110), graphene), and there the median error is 31% (0.09 eV), or 26% in PBEsol.", "Against 26 measured adsorption energies of metal atoms, nearly all on metals, r²SCAN+rVV10's median error is 26% (0.53 eV; always guessing the measured median gives 15%), and it binds too strongly in 21. That misses our mark of 10%.", "A harder search from other starts, begun on another potential, was made for 10 random cases of this sort. It changed 1 of 8 barriers by over 0.03 eV (+0.03 eV), and 1 more had a value in only one of the searches. Rearranged structures are only met by chance, and it met one over 0.1 eV below the usual search's lowest in none of those cases. In one its lowest site was 0.4 eV (15%) higher.", "In 5 random cases on sheets, a wider cell changed barriers by a mean of 0.01 eV (2% of their mean size) and at most 0.02 eV, and adsorption energies by a mean of 0.03 eV (1% of their mean size) and at most 0.08 eV. In 1 case the larger cell gave no barrier."], "meanings": "An adsorption energy is from the clean slab and the free atom, and is negative where the atom binds. A barrier for hopping is the highest saddle on the lowest route that was found from the adatom's lowest site to a copy of it, less that site's energy. A structure counts as rearranged, and not as a site, if an atom of the slab has left its place, or if the adatom lies over 2 Å below where it would touch the slab from above (by covalent radii).", "energies_eV": {"barrier for hopping, in the easiest direction": {"rev-vdW-DF2": 0.477, "PBEsol": 0.558}, "adsorption energy": {"r²SCAN+rVV10": -1.388, "rev-vdW-DF2": -1.727, "PBEsol": -1.902, "HSE06+D3(BJ)": -1.128}}, "not_found": ["r²SCAN+rVV10 has no barrier for hopping in the easiest direction, as it didn't converge on a saddle at the top of the path."], "agreement_between_methods": ["The barrier for hopping spans 0.081 eV among these 2 methods, or 16% of their mean size.", "The adsorption energy spans 0.774 eV among these 4 methods, or 50% of their mean size.", "They agree on the sign of each energy that more than one of them gives."], "rates_per_second": {"about": "At 25, 100, 250 and 400 °C, for crossing one copy of that saddle from the site that its barrier counts from, by transition-state theory with no tunnelling or recrossing. The prefactors haven't been checked against measurements, and an error of 0.1 eV in a barrier changes a rate 49-fold at 25 °C and 5.6-fold at 400 °C.", "hopping, in the easiest direction": {"prefactor": "6.2e12, 7.8e12, 1.1e13, 1.4e13 (assumed to be kT/h, so these rates may be tenfold off or more)", "rev-vdW-DF2": "5.4e4, 2.8e6, 2.8e8, 3.8e9", "PBEsol": "2.3e3, 2.3e5, 4.6e7, 9.3e8", "fastest_over_slowest": "23, 12, 6, 4"}}, "sites_and_saddles_in_r²SCAN+rVV10": {"lowest site": {"place": "0.7 Å from the site above S", "nearest_neighbours_A": "1 S at 1.82", "height_over_the_clean_slab's_outermost_atom_A": 1.67, "most_displaced_atom_of_the_slab": "S, by 0.04 Å", "adatom's_Bader_charge_e": -0.53, "adatom's_Hirshfeld_moment_muB": 0.27, "cell's_moment_muB": 1.0, "highest_filled_and_lowest_empty_level_at_the_sampled_k_points_from_the_vacuum_eV": {"r²SCAN+rVV10": [-6.03, -5.28], "HSE06+D3(BJ)": [-6.36, -5.0]}, "atoms_around_the_adatom_A": "F 0.00 0.00 0.00; S 0.59 -0.33 -1.69; S -2.57 -0.35 -1.67; S -0.98 2.41 -1.67; Mo -0.98 -1.26 -3.22; Mo 0.61 1.49 -3.21; S -0.97 -3.10 -1.66; S 2.20 2.40 -1.66; Mo 2.21 -1.27 -3.23; S 2.21 -3.10 -1.67; S 3.80 -0.35 -1.67"}}, "in_the_other_searches": {"rev-vdW-DF2": {"lowest site": {"place": "0.6 Å from the site above S", "nearest_neighbours_A": "1 S at 1.86", "size_of_the_adatom's_moment_muB": 0.26}, "saddle of the easiest hop": {"place": "0.3 Å from a hexagon's centre", "nearest_neighbours_A": "2 S at 2.46, 1 S at 2.75, 1 Mo at 3.71", "size_of_the_adatom's_moment_muB": 0.26}}, "PBEsol": {"lowest site": {"place": "0.6 Å from the site above S", "nearest_neighbours_A": "1 S at 1.81", "size_of_the_adatom's_moment_muB": 0.24}, "saddle of the easiest hop": {"place": "0.5 Å from a hexagon's centre", "nearest_neighbours_A": "2 S at 2.28, 1 S at 2.83, 1 Mo at 3.46", "size_of_the_adatom's_moment_muB": 0.26}}}, "clean_surface": {"band_edges_on_a_Γ_centred_3x3_mesh_from_the_vacuum_eV": {"r²SCAN+rVV10": [-6.16, -4.39], "HSE06+D3(BJ)": [-6.38, -4.23]}, "the_same_at_the_k_points_of_the_adatom's_runs,_which_can_miss_the_edges": {"r²SCAN+rVV10": [-6.16, -4.2], "HSE06+D3(BJ)": [-6.42, -4.01]}}, "free_atom": {"moment_muB": {"r²SCAN+rVV10": 1.0, "rev-vdW-DF2": 1.0, "PBEsol": 1.0, "HSE06+D3(BJ)": 1.0}}, "run_times": ["r²SCAN+rVV10 scan of a sheet's lattice constant in the DFT code (3 atoms): 13 s on 8 vCPUs (AMD EPYC).", "r²SCAN+rVV10 relaxation of a clean slab (48 atoms): 111 s on 16 vCPUs (AMD EPYC).", "search for sites and paths on the learned potential PET-MAD-S v1.6.0 (49 atoms): 40 s on 8 vCPUs (Intel Xeon).", "r²SCAN+rVV10 single points that steer the search in the DFT code, 4 runs (49 atoms): 92 to 217 s each on 16 vCPUs (Intel Xeon).", "search for sites and paths on the learned potential PET-MAD-S v1.6.0, corrected to the DFT points so far, 8 runs (49 atoms): 72 to 232 s each on 8 vCPUs (AMD EPYC, Intel Xeon).", "r²SCAN+rVV10 points that settle a minimum, and its search for lower states, in the DFT code (49 atoms): 333 s on 16 vCPUs (AMD EPYC).", "r²SCAN+rVV10 points that settle a saddle, and its search for lower states, in the DFT code, 2 runs (49 atoms): 2,110 to 8,643 s each on 16 vCPUs (AMD EPYC, Intel Xeon).", "r²SCAN+rVV10 single point of a clean slab, with the search for lower states, in the DFT code (48 atoms): 135 s on 16 vCPUs (AMD EPYC).", "r²SCAN+rVV10 states of a free atom in the DFT code (1 atoms): 36 s on 8 vCPUs (AMD EPYC).", "r²SCAN+rVV10 single point of a clean slab, for its band edges, in the DFT code (48 atoms): 6 s on one H200.", "rev-vdW-DF2 scan of a sheet's lattice constant in the DFT code (3 atoms): 16 s on 8 vCPUs (AMD EPYC).", "rev-vdW-DF2 relaxation of a clean slab, 2 runs (48 atoms): 12 to 43 s each on 16 vCPUs (AMD EPYC).", "rev-vdW-DF2 single point of a clean slab, with the search for lower states, in the DFT code (48 atoms): 114 s on 16 vCPUs (AMD EPYC 9755).", "rev-vdW-DF2 states of a free atom in the DFT code (1 atoms): 24 s on 8 vCPUs (AMD EPYC).", "rev-vdW-DF2 points that settle a minimum, and its search for lower states, in the DFT code (49 atoms): 227 s on 16 vCPUs (AMD EPYC).", "search for sites and paths on the learned potential PET-OMAD-S v1.0.0, corrected to the DFT points so far, 2 runs (49 atoms): 80 to 152 s each on 8 vCPUs (AMD EPYC, Intel Xeon).", "rev-vdW-DF2 single points that steer the search in the DFT code, 3 runs (49 atoms): 40 to 64 s each on 16 vCPUs (AMD EPYC, Intel Xeon).", "rev-vdW-DF2 points that settle a saddle, and its search for lower states, in the DFT code (49 atoms): 370 s on 16 vCPUs (AMD EPYC).", "PBEsol scan of a sheet's lattice constant in the DFT code (3 atoms): 12 s on 8 vCPUs (AMD EPYC).", "PBEsol relaxation of a clean slab, 2 runs (48 atoms): 7 to 41 s each on 16 vCPUs (AMD EPYC).", "PBEsol single point of a clean slab, with the search for lower states, in the DFT code (48 atoms): 85 s on 16 vCPUs (AMD EPYC 9755).", "PBEsol states of a free atom in the DFT code (1 atoms): 11 s on 8 vCPUs (AMD EPYC).", "PBEsol points that settle a minimum, and its search for lower states, in the DFT code, 2 runs (49 atoms): 207 to 275 s each on 16 vCPUs (AMD EPYC, Intel Xeon).", "PBEsol single points that steer the search in the DFT code, 3 runs (49 atoms): 28 to 41 s each on 16 vCPUs (AMD EPYC, Intel Xeon).", "PBEsol points that settle a saddle, and its search for lower states, in the DFT code (49 atoms): 341 s on 16 vCPUs (Intel Xeon).", "HSE06+D3(BJ) single point of a clean slab, with the search for lower states, in the DFT code (48 atoms): 1,044 s on 32 vCPUs (AMD EPYC 9755).", "HSE06+D3(BJ) states of a free atom in the DFT code (1 atoms): 23 s on 8 vCPUs (AMD EPYC).", "HSE06+D3(BJ) single point of a clean slab, for its band edges, in the DFT code (48 atoms): 9 s on one H100.", "HSE06+D3(BJ) single points, with the search for lower states, in the DFT code (49 atoms): 35 s on one H100."]}